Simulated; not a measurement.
{"formula": "CePt3B", "space_group": "P4mm", "property": "orbital make-up of the electronic states", "method": {"name": "r²SCAN, with Löwdin's projections of the states", "program": "our DFT code", "known_error": "In our tests on 61 crystals, our DFT code and VASP agreed within 0.05 eV on a centre and 1 point on a share nine times in ten, but another choice of orbitals often changes a share by 10 to 60% of itself, and typically moves a centre by 0.1 eV, or by 0.3 for an early metal's d and 0.7 for a metal's p."}, "notes": ["Our DFT code projects the states on free atoms' orbitals, made orthogonal by Löwdin's method, and our own script averages over energy, so counts and shares are approximate.", "A shell's centre is the mean energy of the middle 80% of its filled states, over all its element's atoms, and its marks are the means around their 10% and 90% points. Its count includes its share of the bonds, so a formally empty shell has one too.", "Energies are from the Fermi level, and states are counted down to −12 eV, or −17 for Ce 5d and B 2p. A shell may have gaps between its marks, so its centre is a mean and needn't be a level. Weight in a distant band can pull a mark far out, and the centre too.", "Densities of states are of both spins, and are converged to about 5%, except beside narrow peaks and in dips. Those at the Fermi level are averaged over about 0.1 eV, so beside a steep edge they take in its tail.", "The rest of the states lies in shells that aren't named, such as most elements' outer s, or in no orbital, as between the atoms. Most metals' empty p shells aren't projected on, so their neighbours' counts and shares take in part of that weight.", "The d shell of Ce is wide enough to take in part of the neighbours' states, so its weight in the filled states and at the Fermi level can be too high.", "These states are calculated without spin–orbit coupling, which would split Ce 4f and Pt 5d.", "The remaining notes are on the crystal's structure and ground state.", "r²SCAN leaves the 4f electron of trivalent Ce at the Fermi level, which can make an insulator a metal. A partly filled 4f shell has several states in r²SCAN, and a calculation can end in one that is up to 0.1 eV per atom above the lowest.", "r²SCAN can give a metal moments that are too large, or that the real one lacks, and can choose the wrong order."], "caution": "The crystal's structure or ground state is in some doubt; see the notes after the results.", "structure": {"cell": {"a": 3.999, "c": 5.135}, "sites": [["Ce", "1a", 0, 0, 0], ["Pt", "1b", 0.5, 0.5, 0.1224], ["Pt", "2c", 0.5, 0, 0.5215], ["B", "1b", 0.5, 0.5, 0.7109]], "relaxed_in": "r²SCAN", "starting_structure": "a calculated one from the Materials Project"}, "values": {"filled_shells": {"Ce 5d": {"electrons_per_atom": 2.1, "centre_eV": -4.0, "lower_mark_eV": -7.1, "upper_mark_eV": -1.1}, "Ce 4f": {"electrons_per_atom": 1.2, "centre_eV": -0.66, "lower_mark_eV": -3.5, "upper_mark_eV": -0.1}, "Pt 5d": {"electrons_per_atom": 8.8, "centre_eV": -4.02, "lower_mark_eV": -6.2, "upper_mark_eV": -2.1}, "B 2p": {"electrons_per_atom": 2.5, "centre_eV": -4.77, "lower_mark_eV": -7.1, "upper_mark_eV": -1.4}}, "states_at_the_fermi_level_per_eV_per_atom": 0.48, "mean_states_per_eV_per_atom_in_ranges_from_the_fermi_level": {"−1.5 to 0 eV": 0.37, "−0.3 to 0 eV": 0.66, "0 to 0.3 eV": 0.42, "0 to 1.5 eV": 1.25}, "shares_at_the_fermi_level_percent": {"Ce 4f": 66, "Pt 5d": 10, "Ce 5d": 9, "B 2p": 4, "the rest": 10}, "states_at_the_fermi_level_per_eV_per_atom_of_its_element": {"Ce 5d": 0.21, "Ce 4f": 1.59, "Pt 5d": 0.081, "B 2p": 0.11}}, "ground_state": {"method": "r²SCAN", "program": "our DFT code", "energy_above_hull_meV_per_atom": 0, "magnetic_order": "ferromagnetic", "kind_of_order_is_decided_in_this_method": false}, "notes_on_the_results": {"notes": ["Within 1.5 eV of the Fermi level the density of states, per eV and atom and averaged over about 0.1 eV, is highest (4.11) at the upper end of that range. Within 1.5 eV of the Fermi level it is lowest (0.16) at −0.55 eV.", "The remaining notes are on the crystal's structure and ground state.", "The magnetic order is undecided, since the lowest states are too close to rank with confidence."]}, "run_times": {"this_property": ["Our DFT code, r²SCAN single point with density of states (5 atoms, 567 k-points, 3,757-point k-mesh for the density of states, spin-polarised): 29 s on 16 vCPUs (AMD EPYC)."]}}